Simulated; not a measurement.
{"formula": "Sr5Rh19P12", "space_group": "P-62m", "property": "electric field gradients and quadrupole couplings", "method": {"name": "r²SCAN", "program": "dft", "known_error": "In our tests on 74 crystals, 83 quadrupole couplings of various elements lay typically 10% from the measured ones, and within 25% four times in five, though small ones can be far off."}, "notes": ["The gradients are for atoms at rest. Vzz is the tensor's principal value of largest size. A coupling is the size of eQVzz/h, for the isotope's tabulated quadrupole moment Q (Stone, IAEA, INDC(NDS)-0833, 2021). A site's number counts its element's sites in the structure's order."], "caution": "Some of these results are doubtful; see the notes after them.", "values": {"sites": {"Sr1": {"Vzz_1e21_V_per_m2": 0.68, "asymmetry": 0.0, "Vzz_axis": "along c", "isotope": "87Sr", "quadrupole_coupling_size_MHz": 5.04, "highest_NQR_line_MHz": 0.84}, "Sr2": {"Vzz_1e21_V_per_m2": -2.03, "asymmetry": 0.97, "isotope": "87Sr", "quadrupole_coupling_size_MHz": 15.0, "highest_NQR_line_MHz": 2.3}, "Rh1": {"Vzz_1e21_V_per_m2": 18.4, "asymmetry": 0.0}, "Rh2": {"Vzz_1e21_V_per_m2": 1.79, "asymmetry": 0.66}, "Rh3": {"Vzz_1e21_V_per_m2": 2.47, "asymmetry": 0.06}, "Rh4": {"Vzz_1e21_V_per_m2": -2.43, "asymmetry": 0.53}, "Rh5": {"Vzz_1e21_V_per_m2": -3.23, "asymmetry": 0.36}, "P1": {"Vzz_1e21_V_per_m2": -3.22, "asymmetry": 0.26}, "P2": {"Vzz_1e21_V_per_m2": -2.46, "asymmetry": 0.06}, "P3": {"Vzz_1e21_V_per_m2": 2.57, "asymmetry": 0.89}}}, "structure": {"cell": {"a": 12.746, "c": 3.96}, "sites": [["Sr", "2c", "1/3", "2/3", 0], ["Sr", "3g", 0.184, 0, 0.5], ["Rh", "1a", 0, 0, 0], ["Rh", "3f", 0.547, 0, 0], ["Rh", "3g", 0.713, 0, 0.5], ["Rh", "6j", 0.181, 0.8022, 0], ["Rh", "6k", 0.1273, 0.4881, 0.5], ["P", "3f", 0.3702, 0, 0], ["P", "3f", 0.8149, 0, 0], ["P", "6k", 0.1672, 0.6878, 0.5]], "relaxed_in": "r²SCAN", "starting_structure": "a guess, made by putting other elements into another crystal's structure, and relaxing or resizing it with learned potentials"}, "ground_state": {"method": "r²SCAN", "program": "dft", "energy_above_hull_meV_per_atom": 14, "magnetic_order": "none"}, "notes_on_the_results": {"notes": ["At Rh1, Rh2, Rh3, Rh4, Rh5, P1, P2 and P3, a coarser mesh of k-points may change the gradient by up to a quarter, or by 0.04 × 10²¹ V/m² where it is small.", "Where the asymmetry is near 1, Vzz's sign and axis say little."]}, "run_times": {"this_property": ["r²SCAN single point with electric field gradients, 2 runs (36 atoms): 74 s (208 k-points) and 1.7 min (176 k-points) on 16 vCPUs (Intel Xeon)."]}}